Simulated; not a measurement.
{"formula": "KCuNpS3", "space_group": "Cmcm", "property": "orbital make-up of the electronic states", "method": {"name": "r²SCAN, with Löwdin's projections of the states", "program": "our DFT code", "known_error": "In our tests on 61 crystals, our DFT code and VASP agreed within 0.05 eV on a centre and 1 point on a share nine times in ten, but another choice of orbitals often changes a share by 10 to 60% of itself, and typically moves a centre by 0.1 eV, or by 0.3 for an early metal's d and 0.7 for a metal's p."}, "notes": ["Our DFT code projects the states on free atoms' orbitals, made orthogonal by Löwdin's method, and our own script averages over energy, so counts and shares are approximate.", "A shell's centre is the mean energy of the middle 80% of its filled states, over all its element's atoms, and its marks are the means around their 10% and 90% points. Its count includes its share of the bonds, so a formally empty shell has one too.", "Energies are from the valence-band top, and states are counted down to −12 eV, or −17 for K 3p, Np 6d and S 3p. A shell may have gaps between its marks, so its centre is a mean and needn't be a level. Weight in a distant band can pull a mark far out, and the centre too.", "In reality the 5f states of Np are much changed by spin–orbit coupling and by correlation, which are left out, so their figures are only a rough guide.", "The shares of the highest filled and the lowest empty state are means over any states that are degenerate with them. Those within 0.3 eV can differ, since a flatter band nearby can outweigh that state.", "The rest of the states lies in shells that aren't named, such as most elements' outer s, or in no orbital, as between the atoms. Most metals' empty p shells aren't projected on, so their neighbours' counts and shares take in part of that weight.", "The d shell of Np is wide enough to take in part of the neighbours' states, so its weight in the filled states can be too high.", "The remaining notes are on the crystal's structure and ground state.", "A partly filled 5f shell has several states in r²SCAN, and a calculation can end in one that is up to 0.1 eV per atom above the lowest, with another gap and another ranking of the magnetic orders.", "The ground state's moments on neptunium are the spins alone, without the orbital moments that spin–orbit coupling brings. The real moments on neptunium, and their order, may be quite different, or they may vanish.", "r²SCAN puts the filled 5f levels of neptunium too high and the empty ones too low, so the real gap may be much wider than r²SCAN's.", "r²SCAN can choose the wrong magnetic order, or give one to a crystal that really has none."], "caution": "The crystal's structure or ground state is in some doubt; see the notes after the results.", "values": {"filled_shells": {"K 3p": {"electrons_per_atom": 6.0, "centre_eV": -13.61, "lower_mark_eV": -13.8, "upper_mark_eV": -13.4}, "Cu 3d": {"electrons_per_atom": 9.7, "centre_eV": -1.97, "lower_mark_eV": -3.5, "upper_mark_eV": -0.6}, "Np 6d": {"electrons_per_atom": 2.4, "centre_eV": null, "lower_mark_eV": null, "upper_mark_eV": -1.2}, "Np 5f": {"electrons_per_atom": 4.0, "centre_eV": -0.77, "lower_mark_eV": -2.3, "upper_mark_eV": -0.2}, "S 3p": {"electrons_per_atom": 4.7, "centre_eV": -2.69, "lower_mark_eV": -4.2, "upper_mark_eV": -0.8}}, "shares_within_0.3_eV_of_the_valence_band_top_percent": {"Np 5f": 50, "S 3p": 29, "Cu 3d": 16, "Np 6d": 2, "the rest": 2}, "shares_within_0.3_eV_of_the_conduction_band_bottom_percent": {"Np 5f": 82, "S 3p": 9, "Np 6d": 3, "Cu 3d": 2, "the rest": 3}, "shares_of_the_highest_filled_state_percent": {"Np 5f": 53, "S 3p": 33, "Cu 3d": 11, "the rest": 2}, "shares_of_the_lowest_empty_state_percent": {"Np 5f": 86, "S 3p": 7, "the rest": 7}, "other_spins_edge_below_the_valence_band_top_eV": 0.26, "other_spins_edge_above_the_conduction_band_bottom_eV": 0.67, "top_and_bottom_have_opposite_spins": false}, "structure": {"cell": {"a": 3.982, "b": 13.916, "c": 10.31}, "sites": [["K", "4c", 0, 0.2569, 0.25], ["Cu", "4c", 0, 0.5329, 0.25], ["Np", "4a", 0, 0, 0], ["S", "4c", 0, 0.939, 0.25], ["S", "8f", 0, 0.3768, 0.5644]], "relaxed_in": "r²SCAN", "starting_structure": "a measured one from the Crystallography Open Database"}, "ground_state": {"method": "r²SCAN", "program": "our DFT code", "energy_above_hull_meV_per_atom": 0, "magnetic_order": "ferromagnetic", "kind_of_order_is_decided_in_this_method": false}, "notes_on_the_results": {"notes": ["Part of Np 6d lies far down, among the s bands, which pull its lower mark down to −12.5 eV, and can pull its centre too, which comes out at −4.49 eV, so neither is given as a value.", "The highest energy at which K 3p holds most of the states is −13.46 eV, and the next band begins 0.10 eV above that.", "The remaining notes are on the crystal's structure and ground state.", "The magnetic order is undecided, since the states that were compared may fill their orbitals differently.", "An earlier run with moments ended about 31 meV per atom below the ground state that is given, in a state of the electrons that the final runs didn't find again. So the crystal's energy is probably too high by about that, and the differences between its magnetic orders are in doubt."]}, "run_times": {"this_property": ["Our DFT code, r²SCAN single point with density of states (12 atoms, 192 k-points, 1,350-point k-mesh for the density of states, spin-polarised): 1.8 min on 16 vCPUs (AMD EPYC)."]}}